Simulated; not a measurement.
{"formula": "K3NpO4(O2)", "space_group": "P2_1/c", "property": "band gap", "method": {"name": "HSE06, without phonons or spin–orbit coupling, but for the values that name the coupling", "program": "dft", "known_error": "In our three tests on gaps that end in an empty f level, HSE06 without spin–orbit coupling lay 0 to 1.1 eV above the measured optical gap."}, "notes": ["The change that spin–orbit coupling makes to the gap is from HSE06 made self-consistent with it.", "Coordinates of k are in the reciprocal axes of the conventional cell."], "values": {"band_gap_eV": 2.46, "gap_type": "indirect", "valence_top_at": "zone-boundary point k = (0.5, 0.5, −0.5)", "conduction_bottom_at": "Γ", "least_direct_gap_eV": 2.52, "least_direct_gap_at": "zone-boundary point k = (0.5, 0.5, −0.5)", "band_gap_with_spin_orbit_eV": 2.31, "least_direct_gap_with_spin_orbit_eV": 2.37}, "structure": {"cell": {"a": 5.374, "b": 6.542, "c": 10.989, "beta": 118.33}, "sites": [["K", "2a", 0, 0, 0], ["K", "4e", 0.2683, 0.0434, 0.7645], ["Np", "2d", 0.5, 0, 0.5], ["O", "4e", 0.0861, 0.5884, 0.0046], ["O", "4e", 0.2913, 0.0309, 0.3012], ["O", "4e", 0.4731, 0.2162, 0.0194]], "relaxed_in": "r²SCAN", "starting_structure": "a calculated one from the Alexandria database"}, "ground_state": {"method": "r²SCAN", "program": "dft", "energy_above_hull_meV_per_atom": 40, "band_gap_eV": 0.87, "band_gap_with_spin_orbit_eV": 0.78, "magnetic_order": "none"}, "run_times": {"this_property": ["HSE06 single point with band energies, 2 runs (20 atoms): 35 s (12 k-points, bands at 1 k-point) and 2.9 min (48 k-points, bands at 6 k-points) on 16 vCPUs (AMD EPYC).", "HSE06+SOC single point with band energies (20 atoms, 12 k-points, bands at 1 k-point): 3.8 min on 32 vCPUs (Intel Xeon).", "Together these used 3.0 vCPU-hours."]}}